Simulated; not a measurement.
{"formula": "VFeBeAl", "space_group": "F-43m", "property": "relaxed structure and formation energy", "method": {"name": "r²SCAN", "program": "dft", "known_error": "On alloys and other crystals with few anions or none in our tests, it missed measured formation enthalpies by 0.05 eV per atom and volumes by 1.5% on average. Its competing phases and elements may have used any of our builds. Put on one zero, their energies agreed within 0.13 meV per atom in nine of ten, but about one magnetic run in fifty ended in another state."}, "notes": ["A learned potential took the relaxation's first steps, and DFT finished it. No distortion of lower symmetry was looked for, except any that an order of spins or orbitals brings, so the crystal may be unstable against one.", "The hull is built from a list of measured and predicted phases of these elements, in the same method. Most of those were relaxed by a learned potential and then loosely by DFT, which in a few left the potential's cell as it was.", "In our tests the cohesive energies of 22 transition metals missed by 0.4 eV per atom on average, and a compound carries its elements' errors in proportion.", "Our list of phases has no other structure of this formula, so none was compared.", "r²SCAN puts the magnetic metals Cr, Fe and Co too low in energy beside many of their compounds, so one that has been made can seem unstable, most of all where that element is among its competing phases. In our tests, the formation energies of CoSb, Co₂P, Zr₂Co, HfCo₂, FeGe, FeSi and Cr₃Si lay about 0.1 to 0.2 eV per atom above measured ones, but those of Pt's alloys with Cr or Fe (CrPt₃, FePt, FePt₃ and Fe₃Pt) lay about as far below.", "In an intermetallic compound, boride, carbide or silicide of a transition metal, the gap in r²SCAN can be too wide as well as too narrow."], "caution": "Some of these results are doubtful; see the notes after them.", "values": {"formation_energy_eV_per_atom": -0.223, "energy_above_hull_meV_per_atom": 57, "cohesive_energy_eV_per_atom": 4.4, "band_gap_eV": 0.46, "gap_is_direct": false, "least_direct_gap_eV": 0.87, "density_g_per_cm3": 5.35, "volume_Å3_per_atom": 11.08, "magnetic_order": "none", "dimensions_of_bonding": 3, "is_polar": false, "nearest_neighbours_Å": {"Fe–Al": 2.43, "V–Be": 2.43, "V–Fe": 2.43}, "neighbours": {"V": "4 Fe at 2.43 Å, 4 Be at 2.43 Å and 6 Al at 2.81 Å", "Fe": "4 Al at 2.43 Å, 4 V at 2.43 Å and 6 Be at 2.81 Å", "Be": "4 V at 2.43 Å, 4 Al at 2.43 Å and 6 Fe at 2.81 Å", "Al": "4 Fe at 2.43 Å, 4 Be at 2.43 Å and 6 V at 2.81 Å"}, "shortest_distances_of_other_pairs_Å": {"V–V": 3.97, "Fe–Fe": 3.97, "Be–Be": 3.97, "Al–Al": 3.97}, "lowest_mixture_of_other_formulas": [{"formula": "Fe2VAl", "space_group": "Fm-3m", "share_of_atoms": 0.438, "formation_energy_eV_per_atom": -0.264, "structure_is_from": "the Materials Project"}, {"formula": "V3FeBe8", "space_group": "P3m1", "share_of_atoms": 0.375, "formation_energy_eV_per_atom": -0.27, "structure_is_from": "Alexandria"}, {"formula": "VAl3", "space_group": "I4/mmm", "share_of_atoms": 0.188, "formation_energy_eV_per_atom": -0.336, "structure_is_from": "the Materials Project"}], "energy_above_that_mixture_meV_per_atom": 57}, "structure": {"cell": {"a": 5.618}, "sites": [["V", "4a", 0, 0, 0], ["Fe", "4c", 0.25, 0.25, 0.25], ["Be", "4d", 0.75, 0.75, 0.75], ["Al", "4b", 0.5, 0.5, 0.5]], "relaxed_in": "r²SCAN", "before_relaxation": {"source": "a calculated one from the Open Quantum Materials Database", "space_group": "F-43m", "cell": {"a": 5.636}, "sites": [["V", "4a", 0, 0, 0], ["Fe", "4c", 0.25, 0.25, 0.25], ["Be", "4d", 0.75, 0.75, 0.75], ["Al", "4b", 0.5, 0.5, 0.5]]}}, "notes_on_the_results": {"notes": ["With a gap as narrow as this crystal's, r²SCAN can put the wrong valley lowest, as it does in Ge.", "The formation energy is relative to bcc V, ferromagnetic bcc Fe, hcp Be and fcc Al.", "No moments survive from a start with parallel spins. The first, coarse run had moments, which died in the relaxation.", "The band gap is indirect, from L to X. The least direct gap lies at a point near k = (0.95, 0.5, 0). Here k is in the reciprocal axes of the conventional cell."]}, "run_times": {"relaxation_and_ground_state": ["The learned potential PET-OMat, first guess at the structure, which DFT may not use (4 atoms): 12 s on 4 vCPUs (AMD EPYC).", "r²SCAN single point, 2 runs (4 atoms): 6 s (1,024 k-points) and 10 s (6×6×6 k-mesh, spin-polarised) on 4 vCPUs (Intel Xeon).", "r²SCAN relaxation, 2 runs (4 atoms, 432 k-points, spin-polarised): 24 s (7 steps) and 28 s (10 steps) on 4 vCPUs (Intel Xeon).", "r²SCAN single point with band energies, 3 runs (4 atoms, 8×8×8 k-mesh): from 7 s (bands at 17 k-points) to 9 s (bands at 25 k-points) on 4 vCPUs (Intel Xeon), summing to 24 s.", "Together these used 6.9 vCPU-minutes."]}}